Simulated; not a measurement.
{"series": "Core levels after adsorption of SiMe2(NMe2)2 on the metals, nitrides and oxides that meet in selective deposition", "what_changes": "the surface", "about": "These values are gathered from the members' own records, and the series may have further members that aren't given here. A pair of members is compared in the methods that have both. The methods disagree on it if two put it in opposite orders, each by more than any stated margin, and it's otherwise too close to tell if one is within that margin. Signs are counted likewise. A percentage is null where the mean size is within the margin. Agreement between methods doesn't show that they're right.", "quantities": [{"quantity": "Si 2p3/2 binding energy from the Fermi level, in eV", "methods_and_checks": ["Plane-wave PAW DFT in VASP 6.6.1, as the difference of total energies with and without a core hole, corrected on a surface for the hole's periodic images. Each functional takes the same structure, which r²SCAN+rVV10 in our DFT code relaxed, mostly from a learned potential's proposal. Each element's binding energies are tied to one measured line, so the functionals' agreement on their size shows little, and it's their changes between members that test them. The runs have a frozen core, and on our test molecules r²SCAN's 2p shifts of Al, Si, P and S were on average 6 to 7% larger than all-electron PySCF's, by up to 0.6 eV, and some metals' were off by as large a share or more. A small shift whose initial- and final-state parts nearly cancel can be off by a larger one. A member with unlike atoms of an element gives the sort that its note names. Unless the quantity names an element, that atom can be of another element from one member to the next, as the one that binds comes first. Outside metals each face has its own zero, its vacuum level, so a change of binding energy between faces includes that of their potentials, and spectra wouldn't show it as it stands. Members can differ in their site and coverage, and their own records have the known errors."], "members": [{"member": "bare Cu(111)", "note": "2p3/2 of Si in SiMe2(NMe2)2, bonded to 2 N and 2 C; its own record has a doubt; its sort is unchecked against measurements. With a hole in every cell the work function is under 2 eV, so the species probably draws too many electrons.", "r²SCAN": 101.83, "RPBE": 101.79, "PBEsol": 101.66}, {"member": "bare Co(0001)", "note": "2p3/2 of Si in SiMe2(NMe2)2, bonded to 2 N and 2 C; its own record has a doubt; its sort is unchecked against measurements. With a hole in every cell the work function is under 2 eV, so the species probably draws too many electrons.", "r²SCAN": 101.83, "RPBE": 101.79, "PBEsol": 101.69}, {"member": "bare Ru(0001)", "note": "2p3/2 of Si in SiMe2(NMe2)2, bonded to 2 N and 2 C; its own record has a doubt; its sort is unchecked against measurements. With a hole in every cell the work function is under 2 eV, so the species probably draws too many electrons.", "r²SCAN": 101.96, "RPBE": 101.87, "PBEsol": 101.78}, {"member": "Ru(0001), with a quarter layer of O in hcp hollows (2×2)", "note": "2p3/2 of Si in SiMe2(NMe2)2, bonded to 2 N and 2 C; its own record has a doubt; its sort is unchecked against measurements. With a hole in every cell the work function is under 2 eV, so the species probably draws too many electrons.", "r²SCAN": 101.06, "RPBE": 101.08, "PBEsol": 100.98}, {"member": "bare Mo(110)", "note": "2p3/2 of Si in SiMe2(NMe2)2, bonded to 2 N and 2 C; its own record has a doubt; its sort is unchecked against measurements. With a hole in every cell the work function is under 2 eV, so the species probably draws too many electrons.", "r²SCAN": 102.15, "RPBE": 102.05, "PBEsol": 101.98}, {"member": "Mo(110), with half a layer of O in threefold hollows (2×1)", "note": "2p3/2 of Si in SiMe2(NMe2)2, bonded to 2 C and 2 N, and to O of the surface; its sort is unchecked against measurements", "r²SCAN": 101.32, "RPBE": 101.29, "PBEsol": 101.22}, {"member": "bare W(110)", "note": "2p3/2 of Si in SiMe2(NMe2)2, bonded to 2 N and 2 C; its own record has a doubt; its sort is unchecked against measurements. With a hole in every cell the work function is under 2 eV, so the species probably draws too many electrons.", "r²SCAN": 102.06, "RPBE": 101.99, "PBEsol": 101.94}, {"member": "bare TiN(100)", "note": "2p3/2 of Si in SiMe2(NMe2)2, bonded to 2 N and 2 C; its own record has a doubt; its sort is unchecked against measurements. With a hole in every cell the work function is under 2 eV, so the species probably draws too many electrons.", "r²SCAN": 103.17, "RPBE": 102.96, "PBEsol": 102.9}], "agreement": {"margin": 0.1, "all methods": {"on_each_member's_sign": {"agree": 8, "disagree": 0}, "on_each_pair's_order": {"agree": 23, "disagree": 0, "too_close_to_tell": 5}}, "RPBE against r²SCAN": {"on_each_member's_sign": {"agree": 8, "disagree": 0}, "on_each_pair's_order": {"agree": 23, "disagree": 0, "too_close_to_tell": 5}, "mean_difference": -0.07, "mean_absolute_difference_as_percent_of_the_mean_size": 0.1, "mean_absolute_difference_in_changes_between_members_as_percent_of_their_mean_size": 10.8}, "PBEsol against r²SCAN": {"on_each_member's_sign": {"agree": 8, "disagree": 0}, "on_each_pair's_order": {"agree": 24, "disagree": 0, "too_close_to_tell": 4}, "mean_difference": -0.154, "mean_absolute_difference_as_percent_of_the_mean_size": 0.2, "mean_absolute_difference_in_changes_between_members_as_percent_of_their_mean_size": 9.7}}}, {"quantity": "shift from free SiMe2(NMe2)2's Si bonded to 2 N and 2 C, in eV", "methods_and_checks": ["Plane-wave PAW DFT in VASP 6.6.1, as the difference of total energies with and without a core hole, corrected on a surface for the hole's periodic images. Each functional takes the same structure, which r²SCAN+rVV10 in our DFT code relaxed, mostly from a learned potential's proposal. Each element's binding energies are tied to one measured line, so the functionals' agreement on their size shows little, and it's their changes between members that test them. The runs have a frozen core, and on our test molecules r²SCAN's 2p shifts of Al, Si, P and S were on average 6 to 7% larger than all-electron PySCF's, by up to 0.6 eV, and some metals' were off by as large a share or more. A small shift whose initial- and final-state parts nearly cancel can be off by a larger one. A member with unlike atoms of an element gives the sort that its note names. Unless the quantity names an element, that atom can be of another element from one member to the next, as the one that binds comes first. Outside metals each face has its own zero, its vacuum level, so a change of binding energy between faces includes that of their potentials, and spectra wouldn't show it as it stands. Members can differ in their site and coverage, and their own records have the known errors."], "members": [{"member": "bare Cu(111)", "note": "2p3/2 of Si in SiMe2(NMe2)2, bonded to 2 N and 2 C; counted from free SiMe2(NMe2)2's Si bonded to 2 N and 2 C; its own record has a doubt; its sort is unchecked against measurements. With a hole in every cell the work function is under 2 eV, so the species probably draws too many electrons.", "r²SCAN": 0.74, "RPBE": 0.54, "PBEsol": 0.68}, {"member": "bare Co(0001)", "note": "2p3/2 of Si in SiMe2(NMe2)2, bonded to 2 N and 2 C; counted from free SiMe2(NMe2)2's Si bonded to 2 N and 2 C; its own record has a doubt; its sort is unchecked against measurements. With a hole in every cell the work function is under 2 eV, so the species probably draws too many electrons.", "r²SCAN": 0.9, "RPBE": 0.72, "PBEsol": 0.89}, {"member": "bare Ru(0001)", "note": "2p3/2 of Si in SiMe2(NMe2)2, bonded to 2 N and 2 C; counted from free SiMe2(NMe2)2's Si bonded to 2 N and 2 C; its own record has a doubt; its sort is unchecked against measurements. With a hole in every cell the work function is under 2 eV, so the species probably draws too many electrons.", "r²SCAN": 1.07, "RPBE": 0.88, "PBEsol": 1.05}, {"member": "Ru(0001), with a quarter layer of O in hcp hollows (2×2)", "note": "2p3/2 of Si in SiMe2(NMe2)2, bonded to 2 N and 2 C; counted from free SiMe2(NMe2)2's Si bonded to 2 N and 2 C; its own record has a doubt; its sort is unchecked against measurements. With a hole in every cell the work function is under 2 eV, so the species probably draws too many electrons.", "r²SCAN": 0.33, "RPBE": 0.24, "PBEsol": 0.38}, {"member": "bare Mo(110)", "note": "2p3/2 of Si in SiMe2(NMe2)2, bonded to 2 N and 2 C; counted from free SiMe2(NMe2)2's Si bonded to 2 N and 2 C; its own record has a doubt; its sort is unchecked against measurements. With a hole in every cell the work function is under 2 eV, so the species probably draws too many electrons.", "r²SCAN": 0.85, "RPBE": 0.64, "PBEsol": 0.81}, {"member": "Mo(110), with half a layer of O in threefold hollows (2×1)", "note": "2p3/2 of Si in SiMe2(NMe2)2, bonded to 2 C and 2 N, and to O of the surface; counted from free SiMe2(NMe2)2's Si bonded to 2 N and 2 C; its sort is unchecked against measurements", "r²SCAN": 0.48, "RPBE": 0.34, "PBEsol": 0.47}, {"member": "bare W(110)", "note": "2p3/2 of Si in SiMe2(NMe2)2, bonded to 2 N and 2 C; counted from free SiMe2(NMe2)2's Si bonded to 2 N and 2 C; its own record has a doubt; its sort is unchecked against measurements. With a hole in every cell the work function is under 2 eV, so the species probably draws too many electrons.", "r²SCAN": 1.03, "RPBE": 0.82, "PBEsol": 0.95}, {"member": "bare TiN(100)", "note": "2p3/2 of Si in SiMe2(NMe2)2, bonded to 2 N and 2 C; counted from free SiMe2(NMe2)2's Si bonded to 2 N and 2 C; its own record has a doubt; its sort is unchecked against measurements. With a hole in every cell the work function is under 2 eV, so the species probably draws too many electrons.", "r²SCAN": -0.06, "RPBE": -0.27, "PBEsol": -0.1}, {"member": "hydroxylated α-Al₂O₃(0001), with 15.3 bridging OH per nm²", "note": "2p3/2 of Si in SiMe2(NMe2)2 (which has no bond to the surface), bonded to 2 N and 2 C; counted from free SiMe2(NMe2)2's Si bonded to 2 N and 2 C; its sort is unchecked against measurements", "r²SCAN": -0.38, "HSE06": -0.39, "PBEsol": -0.4}, {"member": "hydroxylated monoclinic HfO₂(-111), with 2.3 terminal OH and 2.3 bridging OH per nm²", "note": "2p3/2 of Si in SiMe2(NMe2)2, bonded to 2 N and 2 C; counted from free SiMe2(NMe2)2's Si bonded to 2 N and 2 C; its sort is unchecked against measurements", "r²SCAN": 0.32, "HSE06": 0.33, "PBEsol": 0.28}, {"member": "amorphous SiO₂ with 4.1 OH per nm²", "note": "2p3/2 of Si in SiMe2(NMe2)2 (which has no bond to the surface), bonded to 2 N and 2 C; counted from free SiMe2(NMe2)2's Si bonded to 2 N and 2 C; its sort is unchecked against measurements", "r²SCAN": 0.93, "HSE06": 0.94, "PBEsol": 0.91}, {"member": "α-cristobalite SiO₂(101) with 4.9 single silanols per nm²", "note": "2p3/2 of Si in SiMe2(NMe2)2 (which has no bond to the surface), bonded to 2 N and 2 C; counted from free SiMe2(NMe2)2's Si bonded to 2 N and 2 C; its sort is unchecked against measurements", "r²SCAN": 0.53, "HSE06": 0.53, "PBEsol": 0.5}], "agreement": {"margin": 0.1, "all methods": {"on_each_member's_sign": {"agree": 11, "disagree": 0, "too_close_to_tell": 1}, "on_each_pair's_order": {"agree": 56, "disagree": 0, "too_close_to_tell": 10}}, "PBEsol against r²SCAN": {"on_each_member's_sign": {"agree": 11, "disagree": 0, "too_close_to_tell": 1}, "on_each_pair's_order": {"agree": 57, "disagree": 0, "too_close_to_tell": 9}, "mean_difference": -0.0267, "mean_absolute_difference_as_percent_of_the_mean_size": 5.5, "mean_absolute_difference_in_changes_between_members_as_percent_of_their_mean_size": 6.6}, "RPBE against r²SCAN": {"on_each_member's_sign": {"agree": 7, "disagree": 0, "too_close_to_tell": 1}, "on_each_pair's_order": {"agree": 23, "disagree": 0, "too_close_to_tell": 5}, "mean_difference": -0.179, "mean_absolute_difference_as_percent_of_the_mean_size": 26.2, "mean_absolute_difference_in_changes_between_members_as_percent_of_their_mean_size": 10.1}, "HSE06 against r²SCAN": {"on_each_member's_sign": {"agree": 4, "disagree": 0}, "on_each_pair's_order": {"agree": 6, "disagree": 0}, "mean_difference": 0.0025, "mean_absolute_difference_as_percent_of_the_mean_size": 1.4, "mean_absolute_difference_in_changes_between_members_as_percent_of_their_mean_size": 1.7}}}, {"quantity": "N 1s binding energy from the Fermi level, in eV", "methods_and_checks": ["Plane-wave PAW DFT in VASP 6.6.1, as the difference of total energies with and without a core hole, corrected on a surface for the hole's periodic images. Each functional takes the same structure, which r²SCAN+rVV10 in our DFT code relaxed, mostly from a learned potential's proposal. Each element's binding energies are tied to one measured line, so the functionals' agreement on their size shows little, and it's their changes between members that test them. The runs have a frozen core, and on our test molecules r²SCAN's 2p shifts of Al, Si, P and S were on average 6 to 7% larger than all-electron PySCF's, by up to 0.6 eV, and some metals' were off by as large a share or more. A small shift whose initial- and final-state parts nearly cancel can be off by a larger one. A member with unlike atoms of an element gives the sort that its note names. Unless the quantity names an element, that atom can be of another element from one member to the next, as the one that binds comes first. Outside metals each face has its own zero, its vacuum level, so a change of binding energy between faces includes that of their potentials, and spectra wouldn't show it as it stands. Members can differ in their site and coverage, and their own records have the known errors."], "members": [{"member": "bare Cu(111)", "note": "1s of N in SiMe2(NMe2)2, bonded to 2 C and Si, and to Cu of the surface; its own record has a doubt; its sort is unchecked against measurements. With a hole in every cell the work function is under 2 eV, so the species probably draws too many electrons.", "r²SCAN": 399.41, "RPBE": 399.42, "PBEsol": 399.46}, {"member": "bare Co(0001)", "note": "1s of N in SiMe2(NMe2)2, bonded to 2 C and Si, and to Co of the surface; its own record has a doubt; its sort is unchecked against measurements. With a hole in every cell the work function is under 2 eV, so the species probably draws too many electrons.", "r²SCAN": 399.55, "RPBE": 399.52, "PBEsol": 399.58}, {"member": "bare Ru(0001)", "note": "1s of N in SiMe2(NMe2)2, bonded to 2 C and Si, and to Ru of the surface; its sort is unchecked against measurements", "r²SCAN": 399.73, "RPBE": 399.71, "PBEsol": 399.78}, {"member": "Ru(0001), with a quarter layer of O in hcp hollows (2×2)", "note": "1s of N in SiMe2(NMe2)2, bonded to 2 C and Si; its sort is unchecked against measurements", "r²SCAN": 398.41, "RPBE": 398.45, "PBEsol": 398.52}, {"member": "bare Mo(110)", "note": "1s of N in SiMe2(NMe2)2, bonded to 2 C and Si, and to Mo of the surface; its sort is unchecked against measurements", "r²SCAN": 399.91, "RPBE": 399.87, "PBEsol": 399.96}, {"member": "Mo(110), with half a layer of O in threefold hollows (2×1)", "note": "1s of N in SiMe2(NMe2)2, bonded to 2 C and Si, and to Mo of the surface; its sort is unchecked against measurements", "r²SCAN": 398.61, "RPBE": 398.66, "PBEsol": 398.78}, {"member": "bare W(110)", "note": "1s of N in SiMe2(NMe2)2, bonded to 2 C and Si, and to W of the surface; its sort is unchecked against measurements", "r²SCAN": 399.87, "RPBE": 399.87, "PBEsol": 399.97}, {"member": "bare TiN(100)", "note": "1s of N in SiMe2(NMe2)2, bonded to 2 C and Si, and to Ti of the surface; its own record has a doubt; its sort is unchecked against measurements. With a hole in every cell the work function is under 2 eV, so the species probably draws too many electrons.", "r²SCAN": 400.86, "RPBE": 400.71, "PBEsol": 400.78}], "agreement": {"margin": 0.1, "all methods": {"on_each_member's_sign": {"agree": 8, "disagree": 0}, "on_each_pair's_order": {"agree": 26, "disagree": 0, "too_close_to_tell": 2}}, "RPBE against r²SCAN": {"on_each_member's_sign": {"agree": 8, "disagree": 0}, "on_each_pair's_order": {"agree": 26, "disagree": 0, "too_close_to_tell": 2}, "mean_difference": -0.0175, "mean_absolute_difference_as_percent_of_the_mean_size": 0.0, "mean_absolute_difference_in_changes_between_members_as_percent_of_their_mean_size": 7.7}, "PBEsol against r²SCAN": {"on_each_member's_sign": {"agree": 8, "disagree": 0}, "on_each_pair's_order": {"agree": 27, "disagree": 0, "too_close_to_tell": 1}, "mean_difference": 0.06, "mean_absolute_difference_as_percent_of_the_mean_size": 0.0, "mean_absolute_difference_in_changes_between_members_as_percent_of_their_mean_size": 9.1}}}, {"quantity": "shift from free SiMe2(NMe2)2's N bonded to 2 C and Si, in eV", "methods_and_checks": ["Plane-wave PAW DFT in VASP 6.6.1, as the difference of total energies with and without a core hole, corrected on a surface for the hole's periodic images. Each functional takes the same structure, which r²SCAN+rVV10 in our DFT code relaxed, mostly from a learned potential's proposal. Each element's binding energies are tied to one measured line, so the functionals' agreement on their size shows little, and it's their changes between members that test them. The runs have a frozen core, and on our test molecules r²SCAN's 2p shifts of Al, Si, P and S were on average 6 to 7% larger than all-electron PySCF's, by up to 0.6 eV, and some metals' were off by as large a share or more. A small shift whose initial- and final-state parts nearly cancel can be off by a larger one. A member with unlike atoms of an element gives the sort that its note names. Unless the quantity names an element, that atom can be of another element from one member to the next, as the one that binds comes first. Outside metals each face has its own zero, its vacuum level, so a change of binding energy between faces includes that of their potentials, and spectra wouldn't show it as it stands. Members can differ in their site and coverage, and their own records have the known errors."], "members": [{"member": "bare Cu(111)", "note": "1s of N in SiMe2(NMe2)2, bonded to 2 C and Si, and to Cu of the surface; counted from free SiMe2(NMe2)2's N bonded to 2 C and Si; its own record has a doubt; its sort is unchecked against measurements. With a hole in every cell the work function is under 2 eV, so the species probably draws too many electrons.", "r²SCAN": 0.61, "RPBE": 0.43, "PBEsol": 0.57}, {"member": "bare Co(0001)", "note": "1s of N in SiMe2(NMe2)2, bonded to 2 C and Si, and to Co of the surface; counted from free SiMe2(NMe2)2's N bonded to 2 C and Si; its own record has a doubt; its sort is unchecked against measurements. With a hole in every cell the work function is under 2 eV, so the species probably draws too many electrons.", "r²SCAN": 0.92, "RPBE": 0.7, "PBEsol": 0.87}, {"member": "bare Ru(0001)", "note": "1s of N in SiMe2(NMe2)2, bonded to 2 C and Si, and to Ru of the surface; counted from free SiMe2(NMe2)2's N bonded to 2 C and Si; its sort is unchecked against measurements", "r²SCAN": 1.13, "RPBE": 0.97, "PBEsol": 1.14}, {"member": "Ru(0001), with a quarter layer of O in hcp hollows (2×2)", "note": "1s of N in SiMe2(NMe2)2, bonded to 2 C and Si; counted from free SiMe2(NMe2)2's N bonded to 2 C and Si; its sort is unchecked against measurements", "r²SCAN": -0.03, "RPBE": -0.13, "PBEsol": 0.01}, {"member": "bare Mo(110)", "note": "1s of N in SiMe2(NMe2)2, bonded to 2 C and Si, and to Mo of the surface; counted from free SiMe2(NMe2)2's N bonded to 2 C and Si; its sort is unchecked against measurements", "r²SCAN": 0.89, "RPBE": 0.71, "PBEsol": 0.88}, {"member": "Mo(110), with half a layer of O in threefold hollows (2×1)", "note": "1s of N in SiMe2(NMe2)2, bonded to 2 C and Si, and to Mo of the surface; counted from free SiMe2(NMe2)2's N bonded to 2 C and Si; its sort is unchecked against measurements", "r²SCAN": 0.05, "RPBE": -0.04, "PBEsol": 0.12}, {"member": "bare W(110)", "note": "1s of N in SiMe2(NMe2)2, bonded to 2 C and Si, and to W of the surface; counted from free SiMe2(NMe2)2's N bonded to 2 C and Si; its sort is unchecked against measurements", "r²SCAN": 1.13, "RPBE": 0.95, "PBEsol": 1.08}, {"member": "bare TiN(100)", "note": "1s of N in SiMe2(NMe2)2, bonded to 2 C and Si, and to Ti of the surface; counted from free SiMe2(NMe2)2's N bonded to 2 C and Si; its own record has a doubt; its sort is unchecked against measurements. With a hole in every cell the work function is under 2 eV, so the species probably draws too many electrons.", "r²SCAN": -0.09, "RPBE": -0.27, "PBEsol": -0.13}, {"member": "hydroxylated α-Al₂O₃(0001), with 15.3 bridging OH per nm²", "note": "1s of N in SiMe2(NMe2)2 (which has no bond to the surface), bonded to 2 C and Si; counted from free SiMe2(NMe2)2's N bonded to 2 C and Si; its sort is unchecked against measurements", "r²SCAN": -0.44, "HSE06": -0.44, "PBEsol": -0.47}, {"member": "hydroxylated monoclinic HfO₂(-111), with 2.3 terminal OH and 2.3 bridging OH per nm²", "note": "1s of N in SiMe2(NMe2)2, bonded to 2 C and Si, and to Hf of the surface; counted from free SiMe2(NMe2)2's N bonded to 2 C and Si; its sort is unchecked against measurements", "r²SCAN": 0.42, "HSE06": 0.47, "PBEsol": 0.36}, {"member": "amorphous SiO₂ with 4.1 OH per nm²", "note": "1s of N in SiMe2(NMe2)2 (which has no bond to the surface), bonded to 2 C and Si; counted from free SiMe2(NMe2)2's N bonded to 2 C and Si; its sort is unchecked against measurements", "r²SCAN": 1.02, "HSE06": 1.04, "PBEsol": 0.99}, {"member": "α-cristobalite SiO₂(101) with 4.9 single silanols per nm²", "note": "1s of N in SiMe2(NMe2)2 (which has no bond to the surface), bonded to 2 C and Si; the mean of 1 at 0.28 and 1 at 0.77 in r²SCAN; counted from free SiMe2(NMe2)2's N bonded to 2 C and Si; its sort is unchecked against measurements", "r²SCAN": 0.52, "HSE06": 0.53, "PBEsol": 0.48}], "agreement": {"margin": 0.1, "all methods": {"on_each_member's_sign": {"agree": 9, "disagree": 0, "too_close_to_tell": 3}, "on_each_pair's_order": {"agree": 58, "disagree": 0, "too_close_to_tell": 8}}, "PBEsol against r²SCAN": {"on_each_member's_sign": {"agree": 9, "disagree": 0, "too_close_to_tell": 3}, "on_each_pair's_order": {"agree": 58, "disagree": 0, "too_close_to_tell": 8}, "mean_difference": -0.0192, "mean_absolute_difference_as_percent_of_the_mean_size": 6.5, "mean_absolute_difference_in_changes_between_members_as_percent_of_their_mean_size": 6.9}, "RPBE against r²SCAN": {"on_each_member's_sign": {"agree": 5, "disagree": 0, "too_close_to_tell": 3}, "on_each_pair's_order": {"agree": 24, "disagree": 0, "too_close_to_tell": 4}, "mean_difference": -0.161, "mean_absolute_difference_as_percent_of_the_mean_size": 26.6, "mean_absolute_difference_in_changes_between_members_as_percent_of_their_mean_size": 8.0}, "HSE06 against r²SCAN": {"on_each_member's_sign": {"agree": 4, "disagree": 0}, "on_each_pair's_order": {"agree": 5, "disagree": 0, "too_close_to_tell": 1}, "mean_difference": 0.02, "mean_absolute_difference_as_percent_of_the_mean_size": 3.3, "mean_absolute_difference_in_changes_between_members_as_percent_of_their_mean_size": 3.6}}}, {"quantity": "C 1s binding energy from the Fermi level, in eV", "methods_and_checks": ["Plane-wave PAW DFT in VASP 6.6.1, as the difference of total energies with and without a core hole, corrected on a surface for the hole's periodic images. Each functional takes the same structure, which r²SCAN+rVV10 in our DFT code relaxed, mostly from a learned potential's proposal. Each element's binding energies are tied to one measured line, so the functionals' agreement on their size shows little, and it's their changes between members that test them. The runs have a frozen core, and on our test molecules r²SCAN's 2p shifts of Al, Si, P and S were on average 6 to 7% larger than all-electron PySCF's, by up to 0.6 eV, and some metals' were off by as large a share or more. A small shift whose initial- and final-state parts nearly cancel can be off by a larger one. A member with unlike atoms of an element gives the sort that its note names. Unless the quantity names an element, that atom can be of another element from one member to the next, as the one that binds comes first. Outside metals each face has its own zero, its vacuum level, so a change of binding energy between faces includes that of their potentials, and spectra wouldn't show it as it stands. Members can differ in their site and coverage, and their own records have the known errors."], "members": [{"member": "bare Cu(111)", "note": "1s of C in SiMe2(NMe2)2, bonded to 3 H and N; its own record has a doubt; its sort is unchecked against measurements. With a hole in every cell the work function is under 2 eV, so the species probably draws too many electrons.", "r²SCAN": 285.91, "RPBE": 285.87, "PBEsol": 285.77}, {"member": "bare Co(0001)", "note": "1s of C in SiMe2(NMe2)2, bonded to 3 H and N; its own record has a doubt; its sort is unchecked against measurements. With a hole in every cell the work function is under 2 eV, so the species probably draws too many electrons.", "r²SCAN": 285.83, "RPBE": 285.79, "PBEsol": 285.7}, {"member": "bare Ru(0001)", "note": "1s of C in SiMe2(NMe2)2, bonded to 3 H and N; its sort is unchecked against measurements", "r²SCAN": 285.78, "RPBE": 285.69, "PBEsol": 285.61}, {"member": "Ru(0001), with a quarter layer of O in hcp hollows (2×2)", "note": "1s of C in SiMe2(NMe2)2, bonded to 3 H and N; the mean of 2 at 285.63 and 2 at 285.19 in r²SCAN; its own record has a doubt; its sort is unchecked against measurements. With a hole in every cell the work function is under 2 eV, so the species probably draws too many electrons.", "r²SCAN": 285.41, "RPBE": 285.41, "PBEsol": 285.34}, {"member": "bare Mo(110)", "note": "1s of C in SiMe2(NMe2)2, bonded to 3 H and N; its sort is unchecked against measurements", "r²SCAN": 286.08, "RPBE": 285.99, "PBEsol": 285.92}, {"member": "Mo(110), with half a layer of O in threefold hollows (2×1)", "note": "1s of C in SiMe2(NMe2)2, bonded to 3 H and N; its sort is unchecked against measurements", "r²SCAN": 285.33, "RPBE": 285.32, "PBEsol": 285.26}, {"member": "bare W(110)", "note": "1s of C in SiMe2(NMe2)2, bonded to 3 H and N; its sort is unchecked against measurements", "r²SCAN": 285.96, "RPBE": 285.89, "PBEsol": 285.85}, {"member": "bare TiN(100)", "note": "1s of C in SiMe2(NMe2)2, bonded to 3 H and N; its own record has a doubt; its sort is unchecked against measurements. With a hole in every cell the work function is under 2 eV, so the species probably draws too many electrons.", "r²SCAN": 287.17, "RPBE": 287.01, "PBEsol": 286.95}], "agreement": {"margin": 0.1, "all methods": {"on_each_member's_sign": {"agree": 8, "disagree": 0}, "on_each_pair's_order": {"agree": 22, "disagree": 0, "too_close_to_tell": 6}}, "RPBE against r²SCAN": {"on_each_member's_sign": {"agree": 8, "disagree": 0}, "on_each_pair's_order": {"agree": 22, "disagree": 0, "too_close_to_tell": 6}, "mean_difference": -0.0625, "mean_absolute_difference_as_percent_of_the_mean_size": 0.0, "mean_absolute_difference_in_changes_between_members_as_percent_of_their_mean_size": 10.1}, "PBEsol against r²SCAN": {"on_each_member's_sign": {"agree": 8, "disagree": 0}, "on_each_pair's_order": {"agree": 23, "disagree": 0, "too_close_to_tell": 5}, "mean_difference": -0.134, "mean_absolute_difference_as_percent_of_the_mean_size": 0.0, "mean_absolute_difference_in_changes_between_members_as_percent_of_their_mean_size": 10.1}}}, {"quantity": "shift from free SiMe2(NMe2)2's C bonded to 3 H and N, in eV", "methods_and_checks": ["Plane-wave PAW DFT in VASP 6.6.1, as the difference of total energies with and without a core hole, corrected on a surface for the hole's periodic images. Each functional takes the same structure, which r²SCAN+rVV10 in our DFT code relaxed, mostly from a learned potential's proposal. Each element's binding energies are tied to one measured line, so the functionals' agreement on their size shows little, and it's their changes between members that test them. The runs have a frozen core, and on our test molecules r²SCAN's 2p shifts of Al, Si, P and S were on average 6 to 7% larger than all-electron PySCF's, by up to 0.6 eV, and some metals' were off by as large a share or more. A small shift whose initial- and final-state parts nearly cancel can be off by a larger one. A member with unlike atoms of an element gives the sort that its note names. Unless the quantity names an element, that atom can be of another element from one member to the next, as the one that binds comes first. Outside metals each face has its own zero, its vacuum level, so a change of binding energy between faces includes that of their potentials, and spectra wouldn't show it as it stands. Members can differ in their site and coverage, and their own records have the known errors."], "members": [{"member": "bare Cu(111)", "note": "1s of C in SiMe2(NMe2)2, bonded to 3 H and N; counted from free SiMe2(NMe2)2's C bonded to 3 H and N; its own record has a doubt; its sort is unchecked against measurements. With a hole in every cell the work function is under 2 eV, so the species probably draws too many electrons.", "r²SCAN": -0.28, "RPBE": -0.48, "PBEsol": -0.33}, {"member": "bare Co(0001)", "note": "1s of C in SiMe2(NMe2)2, bonded to 3 H and N; counted from free SiMe2(NMe2)2's C bonded to 3 H and N; its own record has a doubt; its sort is unchecked against measurements. With a hole in every cell the work function is under 2 eV, so the species probably draws too many electrons.", "r²SCAN": -0.19, "RPBE": -0.39, "PBEsol": -0.21}, {"member": "bare Ru(0001)", "note": "1s of C in SiMe2(NMe2)2, bonded to 3 H and N; counted from free SiMe2(NMe2)2's C bonded to 3 H and N; its sort is unchecked against measurements", "r²SCAN": -0.21, "RPBE": -0.4, "PBEsol": -0.23}, {"member": "Ru(0001), with a quarter layer of O in hcp hollows (2×2)", "note": "1s of C in SiMe2(NMe2)2, bonded to 3 H and N; the mean of 2 at -0.16 and 2 at -0.67 in r²SCAN; counted from free SiMe2(NMe2)2's C bonded to 3 H and N and free SiMe2(NMe2)2's C bonded to 3 H and N (the mean of 2 such atoms, at 291.07 eV in r²SCAN); its own record has a doubt; its sort is unchecked against measurements. With a hole in every cell the work function is under 2 eV, so the species probably draws too many electrons.", "r²SCAN": -0.42, "RPBE": -0.53, "PBEsol": -0.37}, {"member": "bare Mo(110)", "note": "1s of C in SiMe2(NMe2)2, bonded to 3 H and N; counted from free SiMe2(NMe2)2's C bonded to 3 H and N; its sort is unchecked against measurements", "r²SCAN": -0.32, "RPBE": -0.53, "PBEsol": -0.35}, {"member": "Mo(110), with half a layer of O in threefold hollows (2×1)", "note": "1s of C in SiMe2(NMe2)2, bonded to 3 H and N; counted from free SiMe2(NMe2)2's C bonded to 3 H and N; its sort is unchecked against measurements", "r²SCAN": -0.62, "RPBE": -0.74, "PBEsol": -0.6}, {"member": "bare W(110)", "note": "1s of C in SiMe2(NMe2)2, bonded to 3 H and N; counted from free SiMe2(NMe2)2's C bonded to 3 H and N; its sort is unchecked against measurements", "r²SCAN": -0.17, "RPBE": -0.39, "PBEsol": -0.25}, {"member": "bare TiN(100)", "note": "1s of C in SiMe2(NMe2)2, bonded to 3 H and N; counted from free SiMe2(NMe2)2's C bonded to 3 H and N; its own record has a doubt; its sort is unchecked against measurements. With a hole in every cell the work function is under 2 eV, so the species probably draws too many electrons.", "r²SCAN": -1.16, "RPBE": -1.32, "PBEsol": -1.16}, {"member": "hydroxylated α-Al₂O₃(0001), with 15.3 bridging OH per nm²", "note": "1s of C in SiMe2(NMe2)2 (which has no bond to the surface), bonded to 3 H and N; counted from free SiMe2(NMe2)2's C bonded to 3 H and N; its sort is unchecked against measurements", "r²SCAN": -0.78, "HSE06": -0.78, "PBEsol": -0.82}, {"member": "hydroxylated monoclinic HfO₂(-111), with 2.3 terminal OH and 2.3 bridging OH per nm²", "note": "1s of C in SiMe2(NMe2)2, bonded to 3 H and N; counted from free SiMe2(NMe2)2's C bonded to 3 H and N; its sort is unchecked against measurements", "r²SCAN": -0.49, "HSE06": -0.46, "PBEsol": -0.53}, {"member": "amorphous SiO₂ with 4.1 OH per nm²", "note": "1s of C in SiMe2(NMe2)2 (which has no bond to the surface), bonded to 3 H and N; counted from free SiMe2(NMe2)2's C bonded to 3 H and N; its sort is unchecked against measurements", "r²SCAN": 0.38, "HSE06": 0.4, "PBEsol": 0.34}, {"member": "α-cristobalite SiO₂(101) with 4.9 single silanols per nm²", "note": "1s of C in SiMe2(NMe2)2 (which has no bond to the surface), bonded to 3 H and N; counted from free SiMe2(NMe2)2's C bonded to 3 H and N; its sort is unchecked against measurements", "r²SCAN": 0.08, "HSE06": 0.08, "PBEsol": 0.04}], "agreement": {"margin": 0.1, "all methods": {"on_each_member's_sign": {"agree": 11, "disagree": 0, "too_close_to_tell": 1}, "on_each_pair's_order": {"agree": 54, "disagree": 0, "too_close_to_tell": 12}}, "PBEsol against r²SCAN": {"on_each_member's_sign": {"agree": 11, "disagree": 0, "too_close_to_tell": 1}, "on_each_pair's_order": {"agree": 54, "disagree": 0, "too_close_to_tell": 12}, "mean_difference": -0.0242, "mean_absolute_difference_as_percent_of_the_mean_size": 8.4, "mean_absolute_difference_in_changes_between_members_as_percent_of_their_mean_size": 8.4}, "RPBE against r²SCAN": {"on_each_member's_sign": {"agree": 8, "disagree": 0}, "on_each_pair's_order": {"agree": 19, "disagree": 0, "too_close_to_tell": 9}, "mean_difference": -0.176, "mean_absolute_difference_as_percent_of_the_mean_size": 41.8, "mean_absolute_difference_in_changes_between_members_as_percent_of_their_mean_size": 13.8}, "HSE06 against r²SCAN": {"on_each_member's_sign": {"agree": 3, "disagree": 0, "too_close_to_tell": 1}, "on_each_pair's_order": {"agree": 6, "disagree": 0}, "mean_difference": 0.0125, "mean_absolute_difference_as_percent_of_the_mean_size": 2.9, "mean_absolute_difference_in_changes_between_members_as_percent_of_their_mean_size": 2.7}}}, {"quantity": "shift from free SiMe2(NMe2)2's C bonded to 3 H and Si, in eV", "methods_and_checks": ["Plane-wave PAW DFT in VASP 6.6.1, as the difference of total energies with and without a core hole, corrected on a surface for the hole's periodic images. Each functional takes the same structure, which r²SCAN+rVV10 in our DFT code relaxed, mostly from a learned potential's proposal. Each element's binding energies are tied to one measured line, so the functionals' agreement on their size shows little, and it's their changes between members that test them. The runs have a frozen core, and on our test molecules r²SCAN's 2p shifts of Al, Si, P and S were on average 6 to 7% larger than all-electron PySCF's, by up to 0.6 eV, and some metals' were off by as large a share or more. A small shift whose initial- and final-state parts nearly cancel can be off by a larger one. A member with unlike atoms of an element gives the sort that its note names. Unless the quantity names an element, that atom can be of another element from one member to the next, as the one that binds comes first. Outside metals each face has its own zero, its vacuum level, so a change of binding energy between faces includes that of their potentials, and spectra wouldn't show it as it stands. Members can differ in their site and coverage, and their own records have the known errors."], "members": [{"member": "bare Cu(111)", "note": "1s of C in SiMe2(NMe2)2, bonded to 3 H and Si; counted from free SiMe2(NMe2)2's C bonded to 3 H and Si; its own record has a doubt; its sort is unchecked against measurements. With a hole in every cell the work function is under 2 eV, so the species probably draws too many electrons.", "r²SCAN": 0.0, "RPBE": -0.2, "PBEsol": -0.05}, {"member": "bare Co(0001)", "note": "1s of C in SiMe2(NMe2)2, bonded to 3 H and Si; counted from free SiMe2(NMe2)2's C bonded to 3 H and Si; its own record has a doubt; its sort is unchecked against measurements. With a hole in every cell the work function is under 2 eV, so the species probably draws too many electrons.", "r²SCAN": 0.1, "RPBE": -0.1, "PBEsol": 0.07}, {"member": "bare Ru(0001)", "note": "1s of C in SiMe2(NMe2)2, bonded to 3 H and Si; counted from free SiMe2(NMe2)2's C bonded to 3 H and Si; its own record has a doubt; its sort is unchecked against measurements. With a hole in every cell the work function is under 2 eV, so the species probably draws too many electrons.", "r²SCAN": -0.02, "RPBE": -0.2, "PBEsol": -0.04}, {"member": "Ru(0001), with a quarter layer of O in hcp hollows (2×2)", "note": "1s of C in SiMe2(NMe2)2, bonded to 3 H and Si; counted from free SiMe2(NMe2)2's C bonded to 3 H and Si; its own record has a doubt; its sort is unchecked against measurements. With a hole in every cell the work function is under 2 eV, so the species probably draws too many electrons.", "r²SCAN": 0.6, "RPBE": 0.42, "PBEsol": 0.62}, {"member": "bare Mo(110)", "note": "1s of C in SiMe2(NMe2)2, bonded to 3 H and Si; counted from free SiMe2(NMe2)2's C bonded to 3 H and Si; its own record has a doubt; its sort is unchecked against measurements. With a hole in every cell the work function is under 2 eV, so the species probably draws too many electrons.", "r²SCAN": -0.21, "RPBE": -0.41, "PBEsol": -0.22}, {"member": "Mo(110), with half a layer of O in threefold hollows (2×1)", "note": "1s of C in SiMe2(NMe2)2, bonded to 3 H and Si; counted from free SiMe2(NMe2)2's C bonded to 3 H and Si; its own record has a doubt; its sort is unchecked against measurements. With a hole in every cell the work function is under 2 eV, so the species probably draws too many electrons.", "r²SCAN": -0.51, "RPBE": -0.6, "PBEsol": -0.47}, {"member": "bare W(110)", "note": "1s of C in SiMe2(NMe2)2, bonded to 3 H and Si; counted from free SiMe2(NMe2)2's C bonded to 3 H and Si; its sort is unchecked against measurements", "r²SCAN": -0.03, "RPBE": -0.24, "PBEsol": -0.11}, {"member": "bare TiN(100)", "note": "1s of C in SiMe2(NMe2)2, bonded to 3 H and Si; counted from free SiMe2(NMe2)2's C bonded to 3 H and Si; its own record has a doubt; its sort is unchecked against measurements. With a hole in every cell the work function is under 2 eV, so the species probably draws too many electrons.", "r²SCAN": -0.95, "RPBE": -1.13, "PBEsol": -0.96}, {"member": "hydroxylated α-Al₂O₃(0001), with 15.3 bridging OH per nm²", "note": "1s of C in SiMe2(NMe2)2 (which has no bond to the surface), bonded to 3 H and Si; counted from free SiMe2(NMe2)2's C bonded to 3 H and Si; its sort is unchecked against measurements", "r²SCAN": -0.65, "HSE06": -0.64, "PBEsol": -0.68}, {"member": "hydroxylated monoclinic HfO₂(-111), with 2.3 terminal OH and 2.3 bridging OH per nm²", "note": "1s of C in SiMe2(NMe2)2, bonded to 3 H and Si; counted from free SiMe2(NMe2)2's C bonded to 3 H and Si; its sort is unchecked against measurements", "r²SCAN": -0.15, "HSE06": -0.13, "PBEsol": -0.19}, {"member": "amorphous SiO₂ with 4.1 OH per nm²", "note": "1s of C in SiMe2(NMe2)2 (which has no bond to the surface), bonded to 3 H and Si; counted from free SiMe2(NMe2)2's C bonded to 3 H and Si; its sort is unchecked against measurements", "r²SCAN": 0.73, "HSE06": 0.73, "PBEsol": 0.69}, {"member": "α-cristobalite SiO₂(101) with 4.9 single silanols per nm²", "note": "1s of C in SiMe2(NMe2)2 (which has no bond to the surface), bonded to 3 H and Si; counted from free SiMe2(NMe2)2's C bonded to 3 H and Si; its sort is unchecked against measurements", "r²SCAN": 0.46, "HSE06": 0.46, "PBEsol": 0.43}], "agreement": {"margin": 0.1, "all methods": {"on_each_member's_sign": {"agree": 8, "disagree": 0, "too_close_to_tell": 4}, "on_each_pair's_order": {"agree": 58, "disagree": 0, "too_close_to_tell": 8}}, "PBEsol against r²SCAN": {"on_each_member's_sign": {"agree": 8, "disagree": 0, "too_close_to_tell": 4}, "on_each_pair's_order": {"agree": 59, "disagree": 0, "too_close_to_tell": 7}, "mean_difference": -0.0233, "mean_absolute_difference_as_percent_of_the_mean_size": 9.1, "mean_absolute_difference_in_changes_between_members_as_percent_of_their_mean_size": 6.1}, "RPBE against r²SCAN": {"on_each_member's_sign": {"agree": 4, "disagree": 0, "too_close_to_tell": 4}, "on_each_pair's_order": {"agree": 23, "disagree": 0, "too_close_to_tell": 5}, "mean_difference": -0.18, "mean_absolute_difference_as_percent_of_the_mean_size": 59.5, "mean_absolute_difference_in_changes_between_members_as_percent_of_their_mean_size": 7.0}, "HSE06 against r²SCAN": {"on_each_member's_sign": {"agree": 4, "disagree": 0}, "on_each_pair's_order": {"agree": 6, "disagree": 0}, "mean_difference": 0.0075, "mean_absolute_difference_as_percent_of_the_mean_size": 1.5, "mean_absolute_difference_in_changes_between_members_as_percent_of_their_mean_size": 1.5}}}, {"quantity": "shift from the substrate's own line, of a surface atom that the species has changed, in eV", "methods_and_checks": ["Plane-wave PAW DFT in VASP 6.6.1, as the difference of total energies with and without a core hole, corrected on a surface for the hole's periodic images. Each functional takes the same structure, which r²SCAN+rVV10 in our DFT code relaxed, mostly from a learned potential's proposal. Each element's binding energies are tied to one measured line, so the functionals' agreement on their size shows little, and it's their changes between members that test them. The runs have a frozen core, and on our test molecules r²SCAN's 2p shifts of Al, Si, P and S were on average 6 to 7% larger than all-electron PySCF's, by up to 0.6 eV, and some metals' were off by as large a share or more. A small shift whose initial- and final-state parts nearly cancel can be off by a larger one. A member with unlike atoms of an element gives the sort that its note names. Unless the quantity names an element, that atom can be of another element from one member to the next, as the one that binds comes first. Outside metals each face has its own zero, its vacuum level, so a change of binding energy between faces includes that of their potentials, and spectra wouldn't show it as it stands. Members can differ in their site and coverage, and their own records have the known errors."], "members": [{"member": "bare Cu(111)", "note": "2p3/2 of surface Cu bonded to 9 Cu, and to N of the species; its sort is unchecked against measurements", "r²SCAN": -0.35, "RPBE": -0.36, "PBEsol": -0.37}, {"member": "bare Co(0001)", "note": "2p3/2 of surface Co bonded to 9 Co, and to N of the species; its own record has a doubt; its sort is unchecked against measurements", "r²SCAN": -0.13, "RPBE": -0.17, "PBEsol": -0.16}, {"member": "bare Ru(0001)", "note": "3d5/2 of surface Ru bonded to 9 Ru, and to N of the species; its sort is unchecked against measurements", "r²SCAN": -0.22, "RPBE": -0.21, "PBEsol": -0.18}, {"member": "Ru(0001), with a quarter layer of O in hcp hollows (2×2)", "note": "3d5/2 of surface Ru bonded to H and 9 Ru; its sort is unchecked against measurements", "r²SCAN": -0.44, "RPBE": -0.42, "PBEsol": -0.39}, {"member": "bare Mo(110)", "note": "3d5/2 of surface Mo bonded to 10 Mo, and to N of the species; its sort is unchecked against measurements", "r²SCAN": -0.11, "RPBE": -0.13, "PBEsol": -0.11}, {"member": "Mo(110), with half a layer of O in threefold hollows (2×1)", "note": "3d5/2 of surface Mo bonded to O and 10 Mo, and to N of the species; its sort is unchecked against measurements", "r²SCAN": 0.21, "RPBE": 0.16, "PBEsol": 0.16}, {"member": "bare W(110)", "note": "4f7/2 of surface W bonded to 10 W, and to N of the species; its sort is unchecked against measurements", "r²SCAN": -0.13, "RPBE": -0.12, "PBEsol": -0.11}, {"member": "bare TiN(100)", "note": "2p3/2 of surface Ti bonded to 5 N, and to N of the species; its own record has a doubt; its sort is unchecked against measurements. With a hole in every cell the work function is under 2 eV, so the species probably draws too many electrons.", "r²SCAN": 0.15, "RPBE": 0.12, "PBEsol": 0.13}, {"member": "hydroxylated monoclinic HfO₂(-111), with 2.3 terminal OH and 2.3 bridging OH per nm²", "note": "4f7/2 of surface Hf bonded to 6 O, and to N of the species; its sort is unchecked against measurements", "r²SCAN": 0.24, "HSE06": 0.27, "PBEsol": 0.21}], "agreement": {"margin": 0.1, "all methods": {"on_each_member's_sign": {"agree": 9, "disagree": 0}, "on_each_pair's_order": {"agree": 26, "disagree": 0, "too_close_to_tell": 10}}, "PBEsol against r²SCAN": {"on_each_member's_sign": {"agree": 9, "disagree": 0}, "on_each_pair's_order": {"agree": 26, "disagree": 0, "too_close_to_tell": 10}, "mean_difference": -0.00444, "mean_absolute_difference_as_percent_of_the_mean_size": 13.1, "mean_absolute_difference_in_changes_between_members_as_percent_of_their_mean_size": 14.1}, "RPBE against r²SCAN": {"on_each_member's_sign": {"agree": 8, "disagree": 0}, "on_each_pair's_order": {"agree": 20, "disagree": 0, "too_close_to_tell": 8}, "mean_difference": -0.0137, "mean_absolute_difference_as_percent_of_the_mean_size": 10.9, "mean_absolute_difference_in_changes_between_members_as_percent_of_their_mean_size": 11.8}}}, {"quantity": "Si 2p3/2 binding energy from the clean face's vacuum level, in eV", "methods_and_checks": ["Plane-wave PAW DFT in VASP 6.6.1, as the difference of total energies with and without a core hole, corrected on a surface for the hole's periodic images. Each functional takes the same structure, which r²SCAN+rVV10 in our DFT code relaxed, mostly from a learned potential's proposal. Each element's binding energies are tied to one measured line, so the functionals' agreement on their size shows little, and it's their changes between members that test them. The runs have a frozen core, and on our test molecules r²SCAN's 2p shifts of Al, Si, P and S were on average 6 to 7% larger than all-electron PySCF's, by up to 0.6 eV, and some metals' were off by as large a share or more. A small shift whose initial- and final-state parts nearly cancel can be off by a larger one. A member with unlike atoms of an element gives the sort that its note names. Unless the quantity names an element, that atom can be of another element from one member to the next, as the one that binds comes first. Outside metals each face has its own zero, its vacuum level, so a change of binding energy between faces includes that of their potentials, and spectra wouldn't show it as it stands. Members can differ in their site and coverage, and their own records have the known errors."], "members": [{"member": "hydroxylated α-Al₂O₃(0001), with 15.3 bridging OH per nm²", "note": "2p3/2 of Si in SiMe2(NMe2)2 (which has no bond to the surface), bonded to 2 N and 2 C; its sort is unchecked against measurements", "r²SCAN": 105.56, "HSE06": 105.58, "PBEsol": 105.51}, {"member": "hydroxylated monoclinic HfO₂(-111), with 2.3 terminal OH and 2.3 bridging OH per nm²", "note": "2p3/2 of Si in SiMe2(NMe2)2, bonded to 2 N and 2 C; its sort is unchecked against measurements", "r²SCAN": 106.26, "HSE06": 106.3, "PBEsol": 106.18}, {"member": "amorphous SiO₂ with 4.1 OH per nm²", "note": "2p3/2 of Si in SiMe2(NMe2)2 (which has no bond to the surface), bonded to 2 N and 2 C; its sort is unchecked against measurements", "r²SCAN": 106.87, "HSE06": 106.91, "PBEsol": 106.81}, {"member": "α-cristobalite SiO₂(101) with 4.9 single silanols per nm²", "note": "2p3/2 of Si in SiMe2(NMe2)2 (which has no bond to the surface), bonded to 2 N and 2 C; its sort is unchecked against measurements", "r²SCAN": 106.47, "HSE06": 106.5, "PBEsol": 106.4}], "agreement": {"margin": 0.1, "all methods": {"on_each_member's_sign": {"agree": 4, "disagree": 0}, "on_each_pair's_order": {"agree": 6, "disagree": 0}}, "HSE06 against r²SCAN": {"on_each_member's_sign": {"agree": 4, "disagree": 0}, "on_each_pair's_order": {"agree": 6, "disagree": 0}, "mean_difference": 0.0325, "mean_absolute_difference_as_percent_of_the_mean_size": 0.0, "mean_absolute_difference_in_changes_between_members_as_percent_of_their_mean_size": 1.7}, "PBEsol against r²SCAN": {"on_each_member's_sign": {"agree": 4, "disagree": 0}, "on_each_pair's_order": {"agree": 6, "disagree": 0}, "mean_difference": -0.065, "mean_absolute_difference_as_percent_of_the_mean_size": 0.1, "mean_absolute_difference_in_changes_between_members_as_percent_of_their_mean_size": 2.4}}}, {"quantity": "N 1s binding energy from the clean face's vacuum level, in eV", "methods_and_checks": ["Plane-wave PAW DFT in VASP 6.6.1, as the difference of total energies with and without a core hole, corrected on a surface for the hole's periodic images. Each functional takes the same structure, which r²SCAN+rVV10 in our DFT code relaxed, mostly from a learned potential's proposal. Each element's binding energies are tied to one measured line, so the functionals' agreement on their size shows little, and it's their changes between members that test them. The runs have a frozen core, and on our test molecules r²SCAN's 2p shifts of Al, Si, P and S were on average 6 to 7% larger than all-electron PySCF's, by up to 0.6 eV, and some metals' were off by as large a share or more. A small shift whose initial- and final-state parts nearly cancel can be off by a larger one. A member with unlike atoms of an element gives the sort that its note names. Unless the quantity names an element, that atom can be of another element from one member to the next, as the one that binds comes first. Outside metals each face has its own zero, its vacuum level, so a change of binding energy between faces includes that of their potentials, and spectra wouldn't show it as it stands. Members can differ in their site and coverage, and their own records have the known errors."], "members": [{"member": "hydroxylated α-Al₂O₃(0001), with 15.3 bridging OH per nm²", "note": "1s of N in SiMe2(NMe2)2 (which has no bond to the surface), bonded to 2 C and Si; its sort is unchecked against measurements", "r²SCAN": 403.21, "HSE06": 403.24, "PBEsol": 403.34}, {"member": "hydroxylated monoclinic HfO₂(-111), with 2.3 terminal OH and 2.3 bridging OH per nm²", "note": "1s of N in SiMe2(NMe2)2, bonded to 2 C and Si, and to Hf of the surface; its sort is unchecked against measurements", "r²SCAN": 404.07, "HSE06": 404.15, "PBEsol": 404.17}, {"member": "amorphous SiO₂ with 4.1 OH per nm²", "note": "1s of N in SiMe2(NMe2)2 (which has no bond to the surface), bonded to 2 C and Si; its sort is unchecked against measurements", "r²SCAN": 404.67, "HSE06": 404.72, "PBEsol": 404.81}, {"member": "α-cristobalite SiO₂(101) with 4.9 single silanols per nm²", "note": "1s of N in SiMe2(NMe2)2 (which has no bond to the surface), bonded to 2 C and Si; the mean of 1 at 403.93 and 1 at 404.42 in r²SCAN; its sort is unchecked against measurements", "r²SCAN": 404.18, "HSE06": 404.21, "PBEsol": 404.29}], "agreement": {"margin": 0.1, "all methods": {"on_each_member's_sign": {"agree": 4, "disagree": 0}, "on_each_pair's_order": {"agree": 5, "disagree": 0, "too_close_to_tell": 1}}, "HSE06 against r²SCAN": {"on_each_member's_sign": {"agree": 4, "disagree": 0}, "on_each_pair's_order": {"agree": 5, "disagree": 0, "too_close_to_tell": 1}, "mean_difference": 0.0475, "mean_absolute_difference_as_percent_of_the_mean_size": 0.0, "mean_absolute_difference_in_changes_between_members_as_percent_of_their_mean_size": 3.8}, "PBEsol against r²SCAN": {"on_each_member's_sign": {"agree": 4, "disagree": 0}, "on_each_pair's_order": {"agree": 6, "disagree": 0}, "mean_difference": 0.12, "mean_absolute_difference_as_percent_of_the_mean_size": 0.0, "mean_absolute_difference_in_changes_between_members_as_percent_of_their_mean_size": 3.1}}}, {"quantity": "C 1s binding energy from the clean face's vacuum level, in eV", "methods_and_checks": ["Plane-wave PAW DFT in VASP 6.6.1, as the difference of total energies with and without a core hole, corrected on a surface for the hole's periodic images. Each functional takes the same structure, which r²SCAN+rVV10 in our DFT code relaxed, mostly from a learned potential's proposal. Each element's binding energies are tied to one measured line, so the functionals' agreement on their size shows little, and it's their changes between members that test them. The runs have a frozen core, and on our test molecules r²SCAN's 2p shifts of Al, Si, P and S were on average 6 to 7% larger than all-electron PySCF's, by up to 0.6 eV, and some metals' were off by as large a share or more. A small shift whose initial- and final-state parts nearly cancel can be off by a larger one. A member with unlike atoms of an element gives the sort that its note names. Unless the quantity names an element, that atom can be of another element from one member to the next, as the one that binds comes first. Outside metals each face has its own zero, its vacuum level, so a change of binding energy between faces includes that of their potentials, and spectra wouldn't show it as it stands. Members can differ in their site and coverage, and their own records have the known errors."], "members": [{"member": "hydroxylated α-Al₂O₃(0001), with 15.3 bridging OH per nm²", "note": "1s of C in SiMe2(NMe2)2 (which has no bond to the surface), bonded to 3 H and N; its sort is unchecked against measurements", "r²SCAN": 290.25, "HSE06": 290.27, "PBEsol": 290.2}, {"member": "hydroxylated monoclinic HfO₂(-111), with 2.3 terminal OH and 2.3 bridging OH per nm²", "note": "1s of C in SiMe2(NMe2)2, bonded to 3 H and N; its sort is unchecked against measurements", "r²SCAN": 290.55, "HSE06": 290.59, "PBEsol": 290.48}, {"member": "amorphous SiO₂ with 4.1 OH per nm²", "note": "1s of C in SiMe2(NMe2)2 (which has no bond to the surface), bonded to 3 H and N; its sort is unchecked against measurements", "r²SCAN": 291.42, "HSE06": 291.44, "PBEsol": 291.36}, {"member": "α-cristobalite SiO₂(101) with 4.9 single silanols per nm²", "note": "1s of C in SiMe2(NMe2)2 (which has no bond to the surface), bonded to 3 H and N; its sort is unchecked against measurements", "r²SCAN": 291.12, "HSE06": 291.13, "PBEsol": 291.06}], "agreement": {"margin": 0.1, "all methods": {"on_each_member's_sign": {"agree": 4, "disagree": 0}, "on_each_pair's_order": {"agree": 6, "disagree": 0}}, "HSE06 against r²SCAN": {"on_each_member's_sign": {"agree": 4, "disagree": 0}, "on_each_pair's_order": {"agree": 6, "disagree": 0}, "mean_difference": 0.0225, "mean_absolute_difference_as_percent_of_the_mean_size": 0.0, "mean_absolute_difference_in_changes_between_members_as_percent_of_their_mean_size": 2.2}, "PBEsol against r²SCAN": {"on_each_member's_sign": {"agree": 4, "disagree": 0}, "on_each_pair's_order": {"agree": 6, "disagree": 0}, "mean_difference": -0.06, "mean_absolute_difference_as_percent_of_the_mean_size": 0.0, "mean_absolute_difference_in_changes_between_members_as_percent_of_their_mean_size": 1.5}}}]}